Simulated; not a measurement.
{"formula": "MnNi2", "space_group": "I4_1/amd", "property": "optical response and colour of a metal", "method": {"name": "r²SCAN", "program": "dft", "known_error": "In our tests on 21 metals, its reflectance near 633 nm missed the measured one by 4 percentage points in the median, but by 19 to 28 in copper, TiN and AuAl₂, and in an earlier test by 38 in VN."}, "notes": ["The spectrum is that of independent particles, without local fields or spin–orbit coupling. The free electrons' damping isn't calculated, but taken as 0.1 eV. The transitions between bands are smeared by 0.1 eV, and their lifetimes, which would smooth peaks and dips, are left out.", "A reflectance is a flat surface's at normal incidence, and the colour is that of its mirror reflection in daylight. They and ε are means over polarisations. The film is free-standing and has that mean ε, and the sunlight is AM1.5G. The sphere is far smaller than the wavelength, and a value for a range is a mean over photon energy.", "These are the figures of the magnetic order that is given, and can change much with that order. The plasma energy and colour can be far off if the moments are false.", "The lowest plasmon is taken as the first energy at which ε₁ rises through zero with an ε₂ under 2, or under 5 if that zero is sharp. The strongest peak of energy loss can lie far higher. Over 8 eV ε₁ often grazes zero, so the plasmon can be many eV wide, and another zero could have counted. Its energy hasn't been tested against measurement.", "The remaining notes are on the crystal's structure and ground state.", "r²SCAN can give a metal moments that are too large, or that the real one lacks, and can choose the wrong order.", "r²SCAN's large moments on Mn made several metals' volumes over 5% too large in our tests."], "caution": "The crystal's structure or ground state is in some doubt; see the notes after the results.", "structure": {"origin_choice": 2, "cell": {"a": 3.547, "c": 21.95}, "sites": [["Mn", "8e", 0, 0.25, 0.2954], ["Ni", "8e", 0, 0.25, 0.125], ["Ni", "8e", 0, 0.25, 0.793]], "relaxed_in": "r²SCAN", "starting_structure": "a calculated one from the Alexandria database"}, "values": {"unscreened_plasma_energy_of_free_electrons_eV": 5.31, "least_unscreened_plasma_energy_over_polarisations_eV": 4.83, "polarisation_of_plasmon_and_onset": "across c", "lowest_plasmon_eV": 12.05, "interband_onset_eV": null, "reflectance_percent": {"450 nm": 55, "550 nm": 57, "633 nm": 58, "650 nm": 58}, "permittivity_at_633_nm": {"ε1": -1.7, "ε2": 23}, "interband_ε2": {"0.5 eV": 28, "0.75 eV": 27, "1 eV": 29, "1.25 eV": 28, "1.5 eV": 26, "2 eV": 22, "3 eV": 17, "5 eV": 7.3}, "plasmonic_quality_−ε1/ε2_at_633_nm": 0.07, "colour_CIELAB": {"L*": 80, "a*": 0, "b*": 1, "C*": 1}, "sunlight_absorbed_by_an_opaque_piece_percent": 39, "daylight_through_a_10_nm_film_percent": 20, "width_of_hyperbolic_range_eV": 0.0, "absorption_of_a_small_sphere_in_water_um2_per_um3": {"400 to 700 nm": 13, "700 to 1350 nm": 5.2}, "mean_interband_ε2_from_800_to_2500_nm": 27}, "ground_state": {"method": "r²SCAN", "program": "dft", "energy_above_hull_meV_per_atom": 40, "magnetic_order": "ferromagnetic", "kind_of_order_is_decided_in_this_method": false}, "notes_on_the_results": {"notes": ["The free electrons' plasma energy is 5.31 eV (5.5 across c and 4.8 along c). The plasmon is given for light polarised across c, where the crystal conducts best. That polarisation's ε₁ first rises through zero at 1.66 eV, but with an ε₂ of 23 that is too damped to count as a plasmon. The lowest zero that is sharp, or has little loss, is the plasmon at 12.05 eV.", "For light polarised across c, the ε₂ of the transitions between bands is already over 1 at 0.3 eV, the lowest energy that is looked at, so no onset is given. A clear window, in which it stays under 1 just above the plasmon, is looked for only where the plasmon lies under 5 eV.", "At 633 nm, depending on the polarisation, it reflects 57% across c and 59% along c, a contrast of 2 points.", "The absorption of a small sphere of it in water has no strong, clear peak between 0.5 and 5 eV, but rises to 71 μm² per μm³ by 5 eV. The sphere's plasmon needs ε₁ near −3.5 and a small ε₂.", "From 1.66 eV to 1.95 eV, ε₁ is negative for one polarisation and positive for another, and that is the widest of several such stretches. But to count as hyperbolic it has to be larger in size than ε₂ in both, and no such range is 0.05 eV wide. Within that stretch it comes nearest at 1.80 eV, where ε is 1.2 + 24i across c and −5.8 + 24i along c.", "The remaining notes are on the crystal's structure and ground state.", "The magnetic order is undecided, since the lowest states are too close to rank with confidence."]}, "run_times": {"this_property": ["r²SCAN single point with independent-particle optics (12 atoms, 675 k-points, 106 empty bands, spin-polarised): 38 min on 16 vCPUs (AMD EPYC)."]}}